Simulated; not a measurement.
{"formula": "Cs2KPuBr6", "space_group": "Fm-3m", "property": "refractive index and optical absorption", "method": {"name": "r²SCAN+rVV10 by independent particles, moved to HSE06's gap, without excitons, local fields, phonons or spin–orbit coupling", "program": "dft", "known_error": "We have no test on magnets, and in our tests on 54 other crystals with direct gaps over 1.2 eV, it missed the refractive index measured below the gap by 3% on average."}, "notes": ["Spin–orbit coupling, which is left out, splits a partly filled f shell, and may change the gap and this spectrum markedly.", "The onsets share the error of HSE06's gap. We have no test on such magnets, and in our tests on four magnetic dioxides of actinides HSE06 missed the measured gap by 0.3 eV on average.", "Coordinates of k are in the reciprocal axes of the conventional cell.", "The remaining notes are on the crystal's structure and ground state.", "A partly filled 5f shell has several states in r²SCAN, and a calculation can end in one that is up to 0.1 eV per atom above the lowest, with another gap and another ranking of the magnetic orders.", "r²SCAN puts the filled 5f levels of plutonium too high and the empty ones too low, so the real gap may be much wider than r²SCAN's, as it was by 1.5 to 2 eV in our tests of three dioxides.", "With spin–orbit coupling a gap in r²SCAN+rVV10 is usually too narrow, so it needn't be nearer the real one than the gap without.", "r²SCAN+rVV10 can choose the wrong magnetic order, or give one to a crystal that really has none."], "caution": "Some of these results are doubtful; see the notes after them.", "structure": {"cell": {"a": 11.784}, "sites": [["Cs", "8c", 0.25, 0.25, 0.25], ["K", "4a", 0, 0, 0], ["Pu", "4b", 0.5, 0.5, 0.5], ["Br", "24e", 0.2591, 0, 0]], "relaxed_in": "r²SCAN+rVV10", "starting_structure": "a guess, made by putting other elements into another crystal's structure, and relaxing or resizing it with learned potentials"}, "values": {"refractive_index_at_long_wavelengths": 1.63, "electronic_permittivity": 2.65, "refractive_index_at_589_nm": 1.65, "abbe_number": 46, "onset_of_direct_absorption_at_1_per_μm_eV": 3.89, "onset_above_band_gap_eV": 0.35, "onset_of_direct_absorption_at_10_per_μm_eV": 5.93, "direct_absorption_at_589_nm_per_μm": 0, "efficiency_of_an_ideal_solar_cell_0.5_μm_thick_by_direct_absorption_percent": 0.1}, "ground_state": {"method": "r²SCAN+rVV10", "program": "dft", "energy_above_hull_meV_per_atom": 36, "magnetic_order": "ferromagnetic", "kind_of_order_is_decided_in_this_method": false}, "notes_on_the_results": {"notes": ["Every transition is moved up by 2.49 eV, which makes the least direct gap 3.61 eV, as in HSE06. The band gap in HSE06 is 3.54 eV, and without phonons nothing is absorbed between the two.", "The transition across r²SCAN+rVV10's least direct gap, at a point near k = (0.54, 0.54, 0.09), is forbidden or nearly so: its Kane energy 2|p|²/m is under 0.01 eV. No transition at that point up to 3.0 eV higher has a mean Kane energy of 1 eV.", "Some polarisation reaches 1 per μm at 3.87 eV, and each has done so by 4.14 eV. But they don't all reach it at once until 5.62 eV.", "Up to 11 eV, the mean ε₂, smoothed by 0.1 eV, has peaks of 0.81 at 6.2 eV, 2.9 at 8.4 eV and 3.6 at 9.8 eV.", "The shift exceeds the gap that it corrects, so the strength of the absorption near the edge is uncertain. Where that absorption is strong, the index is uncertain too, even at long wavelengths. In a magnet one shift for all transitions is crude, and those within an ion's own shell, which colour many such crystals, are missing. Its magnetic order, with its orbitals, has less symmetry than the given structure, and so adds to any difference between polarisations. Domains, or warmth, would average that part out. With Pu, spin–orbit coupling could lower the edge by anything from almost nothing to about 1.2 eV, and no value from this spectrum is corrected for that. If p, d or f levels of Pu form a band edge, spin–orbit coupling mixes them, which can brighten a weak or forbidden transition, though not one that parity forbids, and can shrink the spread between polarisations. r²SCAN+rVV10 misplaces the f levels of Pu, so the transitions from or to them are unreliable.", "The order of its spins splits polarisations that the given structure makes alike, so the spread of the onsets is unsure, and the birefringence may owe something to that order.", "The remaining notes are on the crystal's structure and ground state.", "The ground state's moments on plutonium are the spins alone, without the orbital moments that spin–orbit coupling brings. The real moments on plutonium, and their order, may be quite different, or they may vanish.", "The magnetic order is undecided, since the lowest states are too close to rank with confidence.", "A distortion to a lower symmetry strains the crystal by up to 0.3%, which is averaged out in the structure that is given."]}, "run_times": {"this_property": ["HSE06 single point with band energies, 2 runs (10 atoms, 16 k-points, bands at 5 k-points, spin-polarised): 2.6 to 2.9 min each on 16 vCPUs (Intel Xeon).", "PBEsol+U single point, 2 runs (10 atoms, 2×2×2 k-mesh, spin-polarised): 17 to 18 s each on 4 vCPUs (Intel Xeon).", "PBEsol+U search for the lowest filling of the orbitals (10 atoms, 2×2×2 k-mesh, spin-polarised, light settings): 52 s on 4 vCPUs (Intel Xeon).", "r²SCAN+rVV10 single point with independent-particle optics, 2 runs (10 atoms, 5×5×5 k-mesh, spin-polarised): 48 s (1 k-point for the optics, 31 empty bands) and 95 s (81 empty bands, k·p interpolation between the k-points) on 16 vCPUs.", "Together these used 2.2 vCPU-hours."]}}